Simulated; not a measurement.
{"reaction": "GaH2Et → GaH + C2H6", "what": "Reductive elimination of H–Et from ethyldihydridogallium, in the gas", "ligands": {"Et": "ethyl"}, "about": "Each species is calculated as one uncharged molecule in vacuum, in its lowest form found, whatever its form in a real solid, liquid or vapour. Molecules are chosen to fill series, and some have never been made.", "series": ["Reductive elimination of H–Et from MH2Et, in the gas", "Reductive elimination of H–X from GaH2X, in the gas"], "method": {"program": "The DFT code, in Gaussian basis sets, with all electrons and scalar relativity (X2C).", "structures": "Shapes, conformers and spins were searched with the learned potential OrbMol-v2. The lowest few of each spin were then relaxed in PBE0-D3(BJ), which also gave the harmonic vibrations. That used x2c-TZVPPall on C and H, and the energies' basis on other atoms.", "energies": "Single points on those structures, each with a search for lower electronic states, in x2c-TZVPPall (quadruple zeta from K on) with added diffuse functions, and with no counterpoise correction. Open shells are unrestricted, and so is a singlet where that lowers it. Each species has the spin that is lowest in ωB97M-V, which is the main method. ωB97M(2) is a double hybrid.", "CCSD(T)": "On restricted Hartree–Fock orbitals, in x2c-TZVPPall, plus MP2's change on going to x2c-QZVPPall with added diffuse functions. Hf to Hg instead have cc-pwCVTZ-PP and cc-pwCVQZ-PP, with core potentials. The valence is correlated, with any shells just under it, and the rest is frozen. It isn't extrapolated to a complete basis.", "thermal_terms": "An ideal gas at 1 bar, of rigid rotors with PBE0-D3(BJ)'s unscaled harmonic vibrations. The entropy of modes under about 100 cm⁻¹ is damped by Grimme's formula. Only one conformer counts, so entropies and free energies of floppy molecules are rough. All the methods share these terms, and the spin–orbit shift.", "charges_and_bond_orders": "Intrinsic charges and spin populations come from the DFT code's own form of intrinsic atomic orbitals, and bond orders are Wiberg–Mayer indices in similar orbitals.", "spin_orbit_coupling": "Only degenerate radicals' first-order lowering is counted, from their PBE0 orbitals, or for a free atom from the DFT code's built-in PBE atom."}, "check_against_measurements": "This reaction counts as unchecked, as the check had too few cases like it. On 16 measured enthalpies of reductive elimination (of H2, CH4, SiH4 or a halogen, mostly from groups 13 and 14), ωB97M-V is off by a mean of 11 kJ/mol (3.7%), and passes the marks that were set beforehand.", "check_of_the_search": "Of 139 random reactions that were searched again, with 2.5 times the effort and other random starts, 0 of 263 species and 2 of 32 saddles came out over 4 kJ/mol lower. The largest fall in a barrier was 41 kJ/mol (13%). The reaction enthalpies moved by a mean of 0.1 kJ/mol (0.04%). That leaves out 1 whose repeat hadn't ended.", "products_less_reactants": {"enthalpy_at_298_K_kJ_per_mol": {"ωB97M-V": 37.4, "PBE0-D3(BJ)": 45.8, "r²SCAN-D4": 55.7, "ωB97M(2)": 43.4, "CCSD(T)": 37.3}, "agreement": "The 5 values agree on its sign. They span 18 kJ/mol, or 49% of ωB97M-V's.", "its_parts_kJ_per_mol": {"ωB97M-V electronic energy": 32.4, "spin–orbit shift": 0.0, "PBE0-D3(BJ) zero-point energy": 2.4, "heating to 298 K": 2.6}, "PBE0-D3(BJ)_entropy_at_298_K_J_per_mol_K": 114, "ωB97M-V_Gibbs_energy_at_1_bar_kJ_per_mol": {"298 K": 3, "500 K": -20, "700 K": -42}, "D3(BJ)_dispersion's_part_of_PBE0's_value_kJ_per_mol": 5.2}, "barrier": {"path": "One step, in the reactant's spin, in which a hydrogen moves from the centre to the ligand, which leaves. No other mechanism was searched, and one may be faster.", "search": "It's the lowest found in 16 tries with the learned potential OrbMol-v2, refined in PBE0-D3(BJ). It was followed downhill to both sides in PBE0-D3(BJ) too.", "check_against_measurements": "This reaction counts as unchecked, as the check had too few cases like it. A check on 9 measured activation energies (of β-hydride elimination from alkyls of B, Al and Ga, and of the decay of SiH4, Si2H6 and GeH4) missed its marks, as only 5 gave a saddle in PBE0. With ωB97M-V added for such saddles, 9 of the same cases give one, and ωB97M-V is off by a mean of 10 kJ/mol (6.3%), and most on Si2H6, whose saddle lies under its products. Its changes between like molecules are 83% off, and too few are clear for a verdict.", "from_the_separate_reactants_to_the_saddle_without_tunnelling": {"enthalpy_at_298_K_kJ_per_mol": {"ωB97M-V": 237.7, "PBE0-D3(BJ)": 217.1, "r²SCAN-D4": 200.3, "ωB97M(2)": 237.5, "CCSD(T)": 221.4}, "agreement": "The 5 values agree on its sign. They span 37 kJ/mol, or 16% of ωB97M-V's.", "its_parts_kJ_per_mol": {"ωB97M-V electronic energy": 246.6, "spin–orbit shift": 0.0, "PBE0-D3(BJ) zero-point energy": -6.8, "heating to 298 K": -2.2}, "PBE0-D3(BJ)_entropy_at_298_K_J_per_mol_K": -10, "ωB97M-V_Gibbs_energy_at_1_bar_kJ_per_mol": {"298 K": 241, "500 K": 242, "700 K": 244}, "D3(BJ)_dispersion's_part_of_PBE0's_value_kJ_per_mol": -1.4}, "saddle_in_PBE0-D3(BJ)": {"imaginary_wavenumber_cm⁻¹": 854, "breaking": [{"bond": "Ga–H", "length_Å": 1.557, "order": 0.79}, {"bond": "Ga–C", "length_Å": 2.382, "order": 0.67}], "forming": [{"bond": "C–H", "length_Å": 1.932, "order": 0.15}], "moving_hydrogen's_intrinsic_charge_e": -0.03, "centre's_intrinsic_charge_e": 0.21, "atoms_Å": "Ga 0.000 0.000 0.000; H -0.738 0.040 -1.371; H 1.334 -0.706 0.382; C -0.742 -2.279 0.455; C 0.501 -2.309 -0.303; H -0.740 -2.870 1.371; H -1.638 -2.460 -0.134; H -0.982 -1.211 0.973; H 1.370 -2.747 0.166; H 0.449 -2.433 -1.376"}}, "rates": {"method": "Transition-state theory for this one path, with no tunnelling or recrossing. It's capped where the step or its reverse would outrun the collisions of hard spheres 5 Å across. It's the forward rate alone, in the high-pressure limit, so a small molecule at a reactor's pressure can be far slower, and a surface far faster. The rates aren't checked against measurements, and an error of 10 kJ/mol changes one 8-fold at 300 °C. The methods share their entropies, whose error can be tenfold too, and isn't in the spread.", "200 °C": {"log10_of_the_rate_per_s": {"ωB97M-V": -13.7, "PBE0-D3(BJ)": -11.5, "r²SCAN-D4": -9.6, "ωB97M(2)": -13.7, "CCSD(T)": -11.9}, "spread_across_methods_in_powers_of_ten": 4.1, "in_ωB97M-V": {"set_by": "the saddle", "ΔH_kJ_per_mol": 237, "log10_of_the_prefactor_of_exp(−ΔH/RT)_per_s": 12.4}}, "300 °C": {"log10_of_the_rate_per_s": {"ωB97M-V": -9.1, "PBE0-D3(BJ)": -7.2, "r²SCAN-D4": -5.7, "ωB97M(2)": -9.0, "CCSD(T)": -7.6}, "spread_across_methods_in_powers_of_ten": 3.4, "in_ωB97M-V": {"set_by": "the saddle", "ΔH_kJ_per_mol": 236, "log10_of_the_prefactor_of_exp(−ΔH/RT)_per_s": 12.5}}, "400 °C": {"log10_of_the_rate_per_s": {"ωB97M-V": -5.8, "PBE0-D3(BJ)": -4.2, "r²SCAN-D4": -2.9, "ωB97M(2)": -5.8, "CCSD(T)": -4.5}, "spread_across_methods_in_powers_of_ten": 2.9, "in_ωB97M-V": {"set_by": "the saddle", "ΔH_kJ_per_mol": 236, "log10_of_the_prefactor_of_exp(−ΔH/RT)_per_s": 12.5}}}, "species": [{"species": "GaH2Et", "name": "ethyldihydridogallium", "formula": "C2H7Ga", "spin": "singlet", "starts_relaxed": {"by the learned potential": 24, "by DFT, until clearly higher": 2}, "in_PBE0-D3(BJ)": {"bonds_to_the_centre": [{"ligand": "H", "count": 2, "distances_Å": {"Ga–H": 1.56}, "bond_order": 0.94, "relaxed_force_constant_N_per_m": 220, "ligand's_intrinsic_charge_e": -0.16}, {"ligand": "Et", "count": 1, "distances_Å": {"Ga–C": 1.962}, "bond_order": 0.9, "relaxed_force_constant_N_per_m": 228, "ligand's_intrinsic_charge_e": -0.28}], "angles_degrees": {"C–Ga–H": [120], "H–Ga–H": [119]}, "centre's_charge_e": {"intrinsic": 0.61, "Bader": 1.21}, "dipole_moment_D": 0.79, "highest_filled_level_eV": -7.52, "orbital_gap_eV": 6.13, "zero_point_energy_kJ_per_mol": 203.1, "entropy_at_298_K_J_per_mol_K": 313, "strongest_harmonic_infrared_bands_[cm⁻¹,km/mol]": [[567, 43], [679, 91], [764, 170], [1953, 438], [3033, 59]], "atoms_Å": "Ga 0.000 0.000 0.000; H -0.274 -0.718 -1.358; H -1.100 0.929 0.605; C 1.879 0.517 2.231; C 1.704 -0.265 0.935; H 1.819 1.595 2.061; H 1.103 0.269 2.959; H 2.844 0.316 2.703; H 1.802 -1.342 1.114; H 2.502 -0.028 0.223"}}, {"species": "GaH", "name": "gallium monohydride", "formula": "HGa", "spin": "singlet", "spins_tried": ["singlet", "triplet"], "starts_relaxed": {"by the learned potential": 14, "by DFT, until clearly higher": 2}, "in_PBE0-D3(BJ)": {"bonds_to_the_centre": [{"ligand": "H", "count": 1, "distances_Å": {"Ga–H": 1.674}, "bond_order": 0.96, "relaxed_force_constant_N_per_m": 145, "ligand's_intrinsic_charge_e": -0.2}], "centre's_charge_e": {"intrinsic": 0.2, "Bader": 0.51}, "dipole_moment_D": 0.47, "highest_filled_level_eV": -5.97, "orbital_gap_eV": 4.27, "zero_point_energy_kJ_per_mol": 9.4, "entropy_at_298_K_J_per_mol_K": 200, "strongest_harmonic_infrared_bands_[cm⁻¹,km/mol]": [[1572, 852]], "atoms_Å": "Ga 0.000 0.000 0.000; H -1.279 0.527 0.943"}}, {"species": "C2H6", "name": "ethane", "formula": "C2H6", "smiles": "CC", "spin": "singlet"}], "run_times": ["search over shapes, conformers and spins, with the learned potential OrbMol-v2, 3 runs (2 to 10 atoms): 12 to 24 s each on 4 vCPUs (AMD EPYC, Intel Xeon).", "PBE0-D3(BJ) relaxations and vibrations, in the DFT code, 3 runs (2 to 10 atoms): 12 to 97 s each on 4 vCPUs (AMD EPYC).", "single points in four functionals, with PBE0's charges and bond orders, in the DFT code, 4 runs (2 to 10 atoms): 19 to 53 s each on 4 vCPUs (AMD EPYC).", "CCSD(T) in a triple-zeta basis, and MP2 in a quadruple-zeta one, in the DFT code, 2 runs (10 atoms): 27 to 32 s each on 8 vCPUs (AMD EPYC).", "CCSD(T) in a triple-zeta basis, and MP2 in a quadruple-zeta one, in the DFT code, 2 runs (2 to 8 atoms): 5 to 8 s each on 4 vCPUs (AMD EPYC).", "search for the saddle point, with the learned potential OrbMol-v2 (10 atoms): 91 s on 4 vCPUs (AMD EPYC).", "PBE0-D3(BJ) saddle search and vibrations, in the DFT code (10 atoms): 222 s on 4 vCPUs (AMD EPYC)."]}